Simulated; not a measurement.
{"formula": "HgGa4P4Se", "space_group": "R3m", "property": "point defect", "of": {"defect": "Se on P's site", "site": ["P", "3a", 0, 0, 0.0494]}, "method": {"name": "r²SCAN supercell at one k-point, searched from several starting structures in PBEsol, corrected for its size, and set against HSE06's band edges", "program": "VASP 6.6.1, with our DFT code for the band edges and the permittivity, and pydefect 0.10.1 for the correction"}, "notes": ["The remaining notes are on the crystal's structure and ground state.", "With spin–orbit coupling a gap in r²SCAN is usually too narrow, so it needn't be nearer the real one than the gap without."], "caution": "Some of these results are doubtful; see the notes after them.", "values": {"host_band_gap_eV": 1.63, "stable_charges": [1, -1], "further_charges_may_be_stable": true, "transition_levels": [{"charges": "+1/-1", "above_valence_band_eV": 1.56, "below_conduction_band_eV": 0.07}], "formation_energy_with_fermi_level_at_valence_band_top_eV": {"+1": -0.17, "-1": 2.96}, "formation_energy_with_fermi_level_in_mid_gap_eV": 0.65, "growth_for_these_energies": {"favours_the_defect": "most", "chemical_potentials_from_elements_at_0_K_eV": {"Se": -0.55, "P": -0.01}, "in_equilibrium_with": ["the phases into which the crystal would decompose, in its place", "solid GaP from the Materials Project", "solid HgP₂ (structure by analogy)", "solid HgGa₂Se₄ from the Materials Project"]}}, "structure": {"cell": {"a": 3.904, "c": 49.27}, "sites": [["Hg", "3a", 0, 0, 0], ["Ga", "3a", 0, 0, 0.1919], ["Ga", "3a", 0, 0, 0.398], ["Ga", "3a", 0, 0, 0.5885], ["Ga", "3a", 0, 0, 0.795], ["P", "3a", 0, 0, 0.0494], ["P", "3a", 0, 0, 0.2399], ["P", "3a", 0, 0, 0.4461], ["P", "3a", 0, 0, 0.843], ["Se", "3a", 0, 0, 0.6374]], "relaxed_in": "r²SCAN", "starting_structure": "a calculated one, made by putting other elements into a structure from the Materials Project or the Crystallography Open Database and relaxing it with the learned potential PET-OMat"}, "ground_state": {"method": "r²SCAN", "program": "our DFT code", "energy_above_hull_meV_per_atom": 29, "magnetic_order": "none"}, "notes_on_the_results": {"notes": ["Charges from +1 to −1 were calculated, in a supercell of 70 atoms whose images lie 10.3 Å apart. There, at one mean-value k-point, away from Γ, VASP relaxed 14 defect structures with PBEsol, and then, with r²SCAN, the best at each charge that the defect held. A relaxation stops, often at its first step in the second functional, once it is predicted to gain under 4 meV more in the first or 8 meV in the second, and that gain is counted. One that runs out of steps may have up to 50 meV left. The size correction (after Kumagai and Oba) uses a static permittivity of 12.9 to 14.5 by axis. Of three sites it is on the one that is lowest at a charge of +1, by 0.04 and 0.11 eV in PBEsol. Its other charges were started only there, and on another site its levels may differ. Of the four sites that P has, only three were calculated.", "Aligned by the mean electrostatic potential, HSE06's valence-band top lies 0.26 eV below r²SCAN's, and its conduction-band bottom 0.20 eV above r²SCAN's, whose gap is 1.18 eV with the supercell's settings. These values leave out spin–orbit coupling, which narrows the ground state's gap by 0.11 eV. Unless it is said below, a deep level stays put while those edges move, so its depth changes by that edge's shift.", "The level (+1/−1) takes more than one electron at once, but there the charge 0 lies 0.06 eV higher by a hydrogen-like estimate, so near that a negative U isn't shown.", "At a charge of +1, it has 3 Ga at 2.53 Å and 1 Hg at 2.91 Å, where P had 3 Ga at 2.38 Å and 1 Hg at 2.43 Å. At a charge of −1, it has 3 Ga at 2.46 Å and 1 Hg at 2.90 Å, where P had 3 Ga at 2.38 Å and 1 Hg at 2.43 Å, and lies 1.1 Å off the site.", "These energies put the crystal 29 meV per atom above its competing phases of other formulas, which is within the functional's error, so it is taken as level with them, which narrows the chemical potentials' range or fixes them.", "With the Fermi level less than 0.17 eV above the valence-band top its energy is below zero, so it would form until it had pushed the Fermi level back.", "The level (+1/−1) lies so near the conduction-band bottom that the charge −1 may not be stable. Only the nearest neighbours are listed, so longer bonds may be left out.", "The remaining notes are on the crystal's structure and ground state.", "Without spin–orbit coupling, a narrow gap in r²SCAN of a compound of Sb, Te, Hg or Tl can be too wide as well as too narrow."], "on_the_method": {"known_error": "This sort of defect wasn't checked systematically, but donors' levels deeper than 0.1 eV were 0.4 eV from measured ones on average, and anion vacancies' 0.6 eV; formation energies were 0.5 eV off for Schottky and Frenkel pairs, nearly all in halides, and a like calculation of neutral oxygen vacancies was 0.8 eV off."}}, "run_times": {"this_property": ["Our DFT code, r²SCAN single point (10 atoms, 49 k-points): 11 s on 4 vCPUs (AMD EPYC).", "Our DFT code, HSE06 single point with band energies (10 atoms, 100 k-points, bands at 2 k-points): 40 min on 16 vCPUs (AMD EPYC).", "Our DFT code, r²SCAN single point with band energies (10 atoms, 121 k-points, bands at 4 k-points): 13 s on 4 vCPUs (AMD EPYC).", "Our DFT code, r²SCAN DFPT Γ-point phonons, permittivity and Born charges with their ground state (10 atoms, 128 k-points, 1,024-point k-mesh for the density and further k-points of its own for the field's response): 2.3 min on 16 vCPUs (AMD EPYC).", "pydefect, finite-size charge corrections, 13 runs: 2 to 3 s each on 4 vCPUs (AMD EPYC), summing to 27 s.", "Its runs, timed or not, include those on the perfect crystal, and any on an element, but not those behind its hull of competing phases."]}}